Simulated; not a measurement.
{"formula": "Hf9Mo4P", "space_group": "P6_3/mmc", "property": "orbital make-up of the electronic states", "method": {"name": "r²SCAN, with Löwdin's projections of the states", "program": "our DFT code", "known_error": "In our tests on 61 crystals, our DFT code and VASP agreed within 0.05 eV on a centre and 1 point on a share nine times in ten, but another choice of orbitals often changes a share by 10 to 60% of itself, and typically moves a centre by 0.1 eV, or by 0.3 for an early metal's d and 0.7 for a metal's p."}, "notes": ["Our DFT code projects the states on free atoms' orbitals, made orthogonal by Löwdin's method, and our own script averages over energy, so counts and shares are approximate.", "A shell's centre is the mean energy of the middle 80% of its filled states, over all its element's atoms, and its marks are the means around their 10% and 90% points. Its count includes its share of the bonds, so a formally empty shell has one too.", "Energies are from the Fermi level, and states are counted down to −17 eV. A shell may have gaps between its marks, so its centre is a mean and needn't be a level. Weight in a distant band can pull a mark far out, and the centre too.", "Densities of states are of both spins, and are converged to about 5%, except beside narrow peaks and in dips. Those at the Fermi level are averaged over about 0.1 eV, so beside a steep edge they take in its tail.", "The rest of the states lies in shells that aren't named, such as most elements' outer s, or in no orbital, as between the atoms. Most metals' empty p shells aren't projected on, so their neighbours' counts and shares take in part of that weight.", "These states are calculated without spin–orbit coupling, which would split Hf 5d."], "values": {"filled_shells": {"Hf 5d": {"electrons_per_atom": 3.0, "centre_eV": -1.88, "lower_mark_eV": -4.2, "upper_mark_eV": -0.5}, "Mo 4d": {"electrons_per_atom": 5.3, "centre_eV": -2.21, "lower_mark_eV": -3.8, "upper_mark_eV": -0.7}, "P 3p": {"electrons_per_atom": 3.8, "centre_eV": -4.49, "lower_mark_eV": -5.9, "upper_mark_eV": -2.1}}, "states_at_the_fermi_level_per_eV_per_atom": 0.57, "mean_states_per_eV_per_atom_in_ranges_from_the_fermi_level": {"−1.5 to 0 eV": 0.95, "−0.3 to 0 eV": 0.59, "0 to 0.3 eV": 0.73, "0 to 1.5 eV": 0.97}, "shares_at_the_fermi_level_percent": {"Hf 5d": 61, "Mo 4d": 27, "P 3p": 1, "the rest": 11}, "states_at_the_fermi_level_per_eV_per_atom_of_its_element": {"Hf 5d": 0.54, "Mo 4d": 0.54, "P 3p": 0.052}}, "structure": {"cell": {"a": 8.627, "c": 8.583}, "sites": [["Hf", "6h", 0.5396, 0.0792, 0.25], ["Hf", "12k", 0.1978, 0.3956, 0.047], ["Mo", "2a", 0, 0, 0], ["Mo", "6h", 0.8902, 0.7804, 0.25], ["P", "2c", "1/3", "2/3", 0.25]], "relaxed_in": "r²SCAN", "starting_structure": "a calculated one from the Materials Project"}, "ground_state": {"method": "r²SCAN", "program": "our DFT code", "energy_above_hull_meV_per_atom": 0, "magnetic_order": "none"}, "notes_on_the_results": {"notes": ["Within 1.5 eV of the Fermi level the density of states, per eV and atom and averaged over about 0.1 eV, is highest (1.59) at the lower end of that range. Within 1.5 eV of the Fermi level it is lowest (0.55) at −0.10 eV."]}, "run_times": {"this_property": ["Our DFT code, r²SCAN single point with density of states (28 atoms, 100 k-points, 648-point k-mesh for the density of states): 2.4 min on 16 vCPUs (AMD EPYC)."]}}